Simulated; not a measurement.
{"formula": "NH6AsO4", "space_group": "I-42d", "property": "relaxed structure and ground state", "method": {"name": "PBE", "program": "dft", "in_general": "The crystal is relaxed with density functional theory in a plane-wave PAW code, using PBE, a GGA functional, with spin. DFT starts from a learned potential's guess (PET-MAD or PET-OMat) where that lies near the starting structure, and from the starting structure too where the guess goes far. A few collinear magnetic orders are tried wherever a moment survives, and the relaxation keeps the starting symmetry unless such an order lowers it. All this is at 0 K, for perfectly ordered crystals, without zero-point energy, spin–orbit coupling, a Hubbard U or long-range dispersion forces.", "caveats": ["In the real crystal, the H of each of the shortest hydrogen bonds lies in one of two places at random. Here it lies midway between them."]}, "structure": {"cell": {"a": 7.555, "c": 8.425}, "sites": [["N", "4a", 0, 0, 0], ["H", "8d", 0.3435, 0.25, 0.125], ["H", "16e", 0.0198, 0.6121, 0.3198], ["As", "4b", 0, 0, 0.5], ["O", "16e", 0.0903, 0.6651, 0.8638]], "relaxed_in": "PBE", "starting_structure": "a calculated one from the Materials Project", "before_relaxation": {"space_group": "I-42d", "cell": {"a": 7.633, "c": 8.01}, "sites": [["N", "4a", 0, 0, 0], ["H", "8d", 0.3428, 0.25, 0.125], ["H", "16e", 0.0155, 0.6114, 0.323], ["As", "4b", 0, 0, 0.5], ["O", "16e", 0.0913, 0.6644, 0.8693]]}}, "values": {"volume_Å3_per_atom": 10.02, "density_g_per_cm3": 2.2, "formation_energy_eV_per_atom": -0.89, "band_gap_eV": 4.24, "least_direct_gap_eV": 4.3, "magnetic_order": "none"}, "notes_on_the_results": {"notes": ["Relaxed NH₆AsO₄: space group I-42d, 24 atoms in the primitive cell, 10.02 Å³ per atom, 2.20 g/cm³", "Neighbours: N has 4 H at 1.04 Å. H1 has 2 O at 1.21 Å (174° apart). H2 has 1 N at 1.04 Å, and faces 1 O at 1.85 Å (N–H···O 162°). As has 4 O at 1.71 Å [AsO₄ tetrahedron]. O has 1 H at 1.21 Å and 1 As at 1.71 Å.", "Formation energy: −0.890 eV per atom, from N₂ molecules, H₂ molecules, grey As (space group R-3m) and O₂ molecules.", "Magnetism: no moments survive from a start with parallel spins.", "Band gap (PBE): 4.24 eV, indirect, from a point near k = (0.4, 0.4, 0) to Γ. The least direct gap is 4.30 eV, at Γ. Here k is in the reciprocal axes of the conventional cell."]}, "run_times": {"this_calculation": ["PBE single point (24 atoms, 45 k-points, spin-polarised): 10 s on 4 vCPUs (AMD EPYC).", "PBE relaxation, 2 runs (24 atoms, 45 k-points): 12 s (2 steps) and 37 s (13 steps) on 4 vCPUs.", "PBE relaxation (24 atoms, 192 k-points, 2 steps): 10 s on 16 vCPUs (AMD EPYC).", "PBE single point with band energies, 2 runs (24 atoms, 45 k-points): 4 s (bands at 10 k-points) and 12 s (bands at 35 k-points) on 4 vCPUs (AMD EPYC).", "Together these used 7.7 vCPU-minutes."]}}